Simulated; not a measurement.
{"formula": "Cu6Zn3Sn3Se4S8", "space_group": "Cm", "property": "point defect", "of": {"defect": "V on Sn's site", "site": ["Sn", "2a", 0.6662, 0, 0.8401]}, "method": {"name": "DD-RSH-CAM supercell at one k-point, with the atoms held where r²SCAN left them after a search in PBEsol, and corrected for its size", "program": "VASP 6.6.1, with our DFT code for the band gap and the permittivities, and pydefect 0.10.1 for the correction", "known_error": "Only four levels of V to Ni in semiconductors were checked, which were 0.5 eV from measured ones on average and up to 1.2."}, "notes": ["Charges from +1 to −1 were calculated, in a supercell of 96 atoms whose images lie 11.0 Å apart. There, at one mean-value k-point, away from Γ, VASP relaxed 18 defect structures with PBEsol, and then, with r²SCAN, the best at each charge that the defect held. A relaxation stops, often at its first step in the second functional, once it is predicted to gain under 4 meV more in the first or 8 meV in the second, and that gain is counted. One that runs out of steps may have up to 50 meV left. The size correction (after Kumagai and Oba) uses a static permittivity of 10.9 to 12.0 by axis, from our DFT code's perturbation theory with r²SCAN. That functional gives this crystal a direct gap of only 0.19 eV, so the permittivity is a rough one, from a coarse k-mesh that avoids the points of high symmetry. Of three sites it is on the one that is lowest at a charge of +1, by 0.01 and 0.09 eV in PBEsol. Its other charges were started only there, and on another site its levels may differ.", "Only the nearest neighbours are listed, so longer bonds may be left out.", "The remaining notes are on the crystal's structure and ground state.", "r²SCAN puts Cu's and Ag's filled d levels too high, so such a compound's gap is typically 0.6 to 1.1 eV too narrow, and can close."], "caution": "Some of these results are doubtful; see the notes after them.", "structure": {"cell": {"a": 7.799, "b": 7.742, "c": 17.033, "beta": 103.3}, "sites": [["Cu", "4b", 0, 0.2345, 0], ["Cu", "4b", 0.1628, 0.2498, 0.3289], ["Cu", "4b", 0.3354, 0.2361, 0.6698], ["Zn", "2a", 0.1785, 0, 0.8422], ["Zn", "2a", 0.507, 0, 0.5133], ["Zn", "2a", 0.8412, 0, 0.1723], ["Sn", "2a", 0.0023, 0, 0.5086], ["Sn", "2a", 0.3323, 0, 0.1702], ["Sn", "2a", 0.6662, 0, 0.8401], ["Se", "2a", 0.2189, 0, 0.4168], ["Se", "2a", 0.5495, 0, 0.0791], ["Se", "2a", 0.695, 0, 0.4161], ["Se", "2a", 0.8852, 0, 0.7499], ["S", "2a", 0.0335, 0, 0.084], ["S", "2a", 0.3686, 0, 0.7529], ["S", "4b", 0.0493, 0.2551, 0.5973], ["S", "4b", 0.2141, 0.2437, 0.9275], ["S", "4b", 0.3772, 0.2565, 0.2578]], "relaxed_in": "r²SCAN", "starting_structure": "a calculated one from the Materials Project"}, "values": {"host_band_gap_eV": 1.23}, "ground_state": {"method": "r²SCAN", "program": "our DFT code", "energy_above_hull_meV_per_atom": 18, "magnetic_order": "none"}, "notes_on_the_results": {"notes": ["Those differ slightly, which adds to the error of any difference between the runs, and can by itself fail a check.", "VASP then ran DD-RSH-CAM on three of the defect's structures and on the perfect cell, with the atoms held. Those are the states that were stable in r²SCAN or might become so, with any other spin that lay lowest in PBEsol but that neither of the two could hold, and the hybrid hasn't tested any other charge. The valence-band top is the perfect cell's highest level, moved by r²SCAN's step from its k-point to the true top, and the gap of 1.2 eV is DD-RSH-CAM's by our DFT code. These values leave out spin–orbit coupling, which hardly changes the ground state's gap. DD-RSH-CAM's share of exact exchange falls from 100% at short range to 9% at long range, which is the inverse of the crystal's electronic permittivity, and is half way between at 0.4 Å. In our tests DD-RSH-CAM gives Cu₂O its measured gap, but makes those of CuCl, CuBr and CuI 0.5 to 0.8 eV too wide.", "A carrier is widely spread in the hybrid. In so small a cell its exchange with itself and the size correction then make its level too deep, so that isn't settled. In our tests such acceptors came out 0.15 to 0.35 eV deeper than measured.", "As the Fermi level rises through the gap, the defect's charge goes from 0 to −1. (0/−1) isn't settled, and came out 0.30 eV above the valence-band top and 0.92 eV below the conduction-band bottom. No positive state was found to be stable in the gap.", "Counting from the valence-band top, the study from r²SCAN's energies, in HSE06's gap of 0.9 eV, has (+1/0) at 0.14 eV; (0/−1) at 0.76 eV. That puts (+1/0) 0.79 eV and (0/−1) 0.16 eV below HSE06's conduction-band bottom.", "At a charge of 0, with one unpaired electron and 65% of the atoms' spin on one V, it has 3 S at 2.30 Å and 1 Se at 2.42 Å, where Sn had 3 S at 2.46 Å and 1 Se at 2.55 Å. At a charge of −1, with two unpaired electrons and 93% of the atoms' spin on one V, it has 3 S at 2.34 Å and 1 Se at 2.44 Å, where Sn had 3 S at 2.46 Å and 1 Se at 2.55 Å.", "At a charge of 0, DD-RSH-CAM leaves a force of 0.7 eV/Å, net of any in the perfect cell, on an atom, so that state might gain up to some tenths of an eV by relaxing. At a charge of 0 a carrier has a wide orbital, which in so small a cell gains up to 0.13 eV too much by exchange with itself, so it may be bound that much less.", "Where V has a partly filled d or f shell, its levels are less sure, since its structures and spins come from semilocal functionals, and a hybrid too can misplace such a shell. Not every starting structure settled in the search for a distortion that traps an electron at a charge of +1, so a lower state at a charge of 0 may have been missed.", "The remaining notes are on the crystal's structure and ground state.", "The ground state's band edges weren't searched for again with spin–orbit coupling, so its gap with that may be too wide."]}, "run_times": {"this_property": ["Our DFT code, r²SCAN DFPT permittivity and Born charges with their ground state (24 atoms, 80 k-points, further k-points of its own for the field's response): 6.5 min on 16 vCPUs (AMD EPYC).", "Our DFT code, RPA@r²SCAN dielectric matrix at one q-point with its ground state (24 atoms, 2 k-points, 2,088 empty bands, 100 eV screening cutoff): 1.9 min on 16 vCPUs (AMD EPYC).", "Our DFT code, DD-RSH-CAM single point (24 atoms, 48 k-points): 12 min on 32 vCPUs (AMD EPYC).", "Our DFT code, DD-RSH-CAM's screened stand-in single point with band energies (24 atoms, 48 k-points, bands at 1 k-point): 10 min on 32 vCPUs (AMD EPYC).", "Our DFT code, r²SCAN single point (24 atoms, 24 k-points): 33 s on 4 vCPUs (AMD EPYC).", "Our DFT code, HSE06 single point with band energies, 2 runs (24 atoms, 48 k-points): 6.8 min (bands at 1 k-point) and 8.6 min (bands at 5 k-points) on 32 vCPUs (AMD EPYC).", "Our DFT code, HSE06 single point (24 atoms, 48 k-points): 6.0 min on 32 vCPUs (AMD EPYC).", "Our DFT code, r²SCAN single point with band energies (24 atoms, 48 k-points, bands at 4 k-points): 16 s on 16 vCPUs (AMD EPYC).", "Our DFT code, r²SCAN DFPT permittivity and Born charges with their ground state (24 atoms, 18 k-points): 13 min on 16 vCPUs (AMD EPYC).", "Our DFT code, r²SCAN DFPT Γ-point phonons with their ground state (24 atoms, 18 k-points): 2.9 h on 16 vCPUs (AMD EPYC).", "pydefect, finite-size charge corrections, 25 runs: 2 to 4 s each on 4 vCPUs, summing to 65 s.", "Its runs, timed or not, include those on the perfect crystal, and the semilocal search for the defect's structures."]}}